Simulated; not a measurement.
{"formula": "Zn2SnGeN4", "space_group": "Pmn2_1", "property": "orbital make-up of the electronic states", "method": {"name": "r²SCAN, with Löwdin's projections of the states", "program": "our DFT code", "known_error": "In our tests on 61 crystals, our DFT code and VASP agreed within 0.05 eV on a centre and 1 point on a share nine times in ten, but another choice of orbitals often changes a share by 10 to 60% of itself, and typically moves a centre by 0.1 eV, or by 0.3 for an early metal's d and 0.7 for a metal's p."}, "notes": ["Our DFT code projects the states on free atoms' orbitals, made orthogonal by Löwdin's method, and our own script averages over energy, so counts and shares are approximate.", "A shell's centre is the mean energy of the middle 80% of its filled states, over all its element's atoms, and its marks are the means around their 10% and 90% points. Its count includes its share of the bonds, so a formally empty shell has one too.", "What a shell has below the lowest energy that is counted, as in the 2s bands of N, O and F, is left out, so its count can be short.", "In our tests against measurement (in arXiv:1505.05245 and arXiv:2007.11150), r²SCAN put the d states of Zn and Cd 1.6 to 3.2 eV too high.", "Energies are from the valence-band top, and states are counted down to −12 eV, or −17 for Zn 3d, Sn 5s and Ge 4s. A shell may have gaps between its marks, so its centre is a mean and needn't be a level. Weight in a distant band can pull a mark far out, and the centre too.", "The shares of the highest filled and the lowest empty state are means over any states that are degenerate with them. Those within 0.3 eV can differ, since a flatter band nearby can outweigh that state.", "These states are calculated without spin–orbit coupling, which would split Sn 5p."], "caution": "Some of these results are doubtful; see the notes after them.", "values": {"filled_shells": {"Zn 3d": {"electrons_per_atom": 10.0, "centre_eV": -5.41, "lower_mark_eV": -6.2, "upper_mark_eV": -3.5}, "Sn 5s": {"electrons_per_atom": 1.0, "centre_eV": -8.61, "lower_mark_eV": -15.8, "upper_mark_eV": -4.4}, "Sn 5p": {"electrons_per_atom": 1.2, "centre_eV": -4.11, "lower_mark_eV": -6.8, "upper_mark_eV": -1.9}, "Ge 4s": {"electrons_per_atom": 0.9, "centre_eV": -10.85, "lower_mark_eV": -16.5, "upper_mark_eV": -5.6}, "Ge 4p": {"electrons_per_atom": 1.2, "centre_eV": -4.52, "lower_mark_eV": -6.7, "upper_mark_eV": -2.3}, "N 2p": {"electrons_per_atom": 4.5, "centre_eV": -3.22, "lower_mark_eV": -6.8, "upper_mark_eV": -0.8}}, "shares_within_0.3_eV_of_the_valence_band_top_percent": {"N 2p": 85, "Zn 3d": 11, "the rest": 3}, "shares_within_0.3_eV_of_the_conduction_band_bottom_percent": {"Sn 5s": 18, "N 2p": 15, "Ge 4s": 8, "Sn 5p": 1, "Zn 3d": 1, "the rest": 58}, "shares_of_the_highest_filled_state_percent": {"N 2p": 87, "Zn 3d": 11, "the rest": 2}, "shares_of_the_lowest_empty_state_percent": {"Sn 5s": 19, "Ge 4s": 8, "N 2p": 6, "the rest": 66}}, "structure": {"cell": {"a": 6.487, "b": 5.702, "c": 5.335}, "sites": [["Zn", "4b", 0.2491, 0.1661, 0], ["Sn", "2a", 0, 0.341, 0.5004], ["Ge", "2a", 0, 0.6719, 0.0016], ["N", "2a", 0, 0.3608, 0.8885], ["N", "2a", 0, 0.674, 0.3506], ["N", "4b", 0.2339, 0.8284, 0.8833]], "relaxed_in": "r²SCAN", "starting_structure": "a calculated one from the Alexandria database"}, "ground_state": {"method": "r²SCAN", "program": "our DFT code", "energy_above_hull_meV_per_atom": 11, "magnetic_order": "none"}, "notes_on_the_results": {"notes": ["At the conduction-band bottom the band is so light that few k-points lie near it, so the shares within 0.3 eV of it may be off by 10 points.", "The rest of the states lies in shells that aren't named, such as most elements' outer s, or in no orbital, as between the atoms. At the conduction-band bottom it is so large that the named shells are a poor description. Most metals' empty p shells aren't projected on, so their neighbours' counts and shares take in part of that weight.", "The remaining notes are on the crystal's structure and ground state.", "At its size, the gap in r²SCAN is typically 20 to 40% too narrow, by our tests, and can be under half the real one."]}, "run_times": {"this_property": ["Our DFT code, r²SCAN single point with density of states (16 atoms, 100 k-points, 990-point k-mesh for the density of states): 60 s on 16 vCPUs (AMD EPYC)."]}}